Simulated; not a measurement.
{"formula": "LiNbO3", "space_group": "R-3", "property": "vacancy", "of": {"defect": "Nb vacancy", "charge": 0}, "method": {"name": "r²SCAN supercell, relaxed in a fixed cell", "program": "our DFT code", "known_error": "In 25 pure metals the vacancy's energy was 0.3 eV from the measured one on average and up to 1.1 eV off, and five vacancies other than O's in compounds with a gap were 0.2 to 1.1 eV too low; no alloy or metallic compound was checked, and of magnetic compounds only two oxides, whose O vacancies were 0.3 and 0.9 eV too high."}, "notes": ["It is in a supercell of 80 atoms that repeats every 10.4 Å.", "In the compound the chemical potential of Nb is at most its element's, and wherever it is lower, the vacancy costs less by as much.", "Only the neutral defect was calculated, though in a crystal with a gap a charged one may cost less.", "The remaining notes are on the crystal's structure and ground state.", "A real form can lie above another if it is made at high pressure or temperature. DFT can also misrank two forms, as r²SCAN puts rutile above anatase, and hcp Co above bcc.", "In a wide-gap oxide of Ti, V, Nb, Ta, Mo or W, the gap in r²SCAN is typically 0 to 15% below the measured edge of absorption, by our tests."], "caution": "Some of these results are doubtful; see the notes after them.", "values": {"formation_energy_with_its_atom_put_in_its_element_eV": 12.96, "the_same_with_no_atom_moved_eV": 18.37, "element_as": "bcc Nb (space group Im-3m)", "change_of_net_moment_muB": 1.0, "is_lower_by_another_search": true}, "structure": {"cell": {"a": 5.209, "c": 14.218}, "sites": [["Li", "6c", 0, 0, 0.1432], ["Nb", "6c", 0, 0, 0.3562], ["O", "18f", 0.0289, 0.3173, 0.2556]], "relaxed_in": "r²SCAN", "starting_structure": "a measured one from the Crystallography Open Database"}, "ground_state": {"method": "r²SCAN", "program": "our DFT code", "energy_above_hull_meV_per_atom": 31, "magnetic_order": "none"}, "notes_on_the_results": {"notes": ["Relaxing moves the nearest atoms: 6 O by between 1.08 Å inwards and 0.32 Å outwards. That counts only the distance from the site, and the whole move is up to 1.95 Å. The distances that shorten by 0.4 Å or more, to under 3.6 Å, are 2 O–O from 2.97 to 1.35 Å, 1 Nb–O from 4.72 to 3.17 Å, 1 Nb–O from 3.91 to 3.25 Å, 1 Nb–O from 3.73 to 3.28 Å, 1 Nb–O from 3.91 to 3.41 Å, 1 Li–O from 4.73 to 3.08 Å and 8 more, which may include new bonds.", "The crystal's gap in r²SCAN is 4.42 eV, and the vacancy leaves 1.0 electrons in it, about 0.5 eV above the valence band, and 1.0 empty states in it, about 2.2 eV above the valence band.", "Many real oxides, nitrides and halides trap a hole on one or two anions beside a cation's vacancy, and a functional without exact exchange tends to spread it. So such a vacancy's empty levels may lie much deeper in the gap, and nothing here shows that it is a shallow acceptor.", "A learned potential (PET-OMat) gave DFT its first guess. It also pushed the atoms around this vacancy to look for other minima, and the lowest that it reached in that way led DFT to the form that counts. Such a search can miss a still lower one. Six further starting structures for DFT had a new bond or two between the vacancy's anions. Those gave no clearly lower form. Also relaxed: the same site from a starting structure with bonded anions, 1.26 eV higher (its largest move is O's 1.64 Å, its shortest new contact is O–O at 1.28 Å and its highest filled level lies about 0.8 eV above the valence band); the same site from a starting structure with bonded anions, 1.93 eV higher (its largest move is O's 1.97 Å, its shortest new contact is O–O at 1.34 Å and its highest filled level lies about 1.4 eV above the valence band); the same site from a starting structure with bonded anions, 2.30 eV higher (its largest move is O's 1.53 Å, its shortest new contact is O–O at 1.35 Å and its highest filled level lies about 0.6 eV above the valence band); the same site from a starting structure with bonded anions, 2.49 eV higher; the same site from the undistorted crystal, 4.05 eV higher.", "Our separate study of its charges, by VASP in the same functional, gave the neutral vacancy 12.35 eV against its element. So a lower form may have been missed here, though that study's supercell and single k-point may account for a few tenths of an eV.", "The remaining notes are on the crystal's structure and ground state.", "The crystal lies 31 meV per atom above another structure of this formula, a measured one (COD 2101175) in space group R3c."]}, "run_times": {"this_property": ["The learned potential PET-OMat, relaxations of a supercell with a vacancy (79 atoms, 1 defect position): 1.7 min on 16 vCPUs (AMD EPYC).", "Our DFT code, r²SCAN relaxation in a fixed cell, 17 runs (9 k-points): from 36 s (80 atoms, 6 steps) to 2.8 min (79 atoms, 32 steps) on 16 vCPUs, summing to 25 min.", "Our DFT code, r²SCAN single point, 18 runs (79 atoms, spin-polarised): from 25 s (9 k-points) to 1.7 min (25 k-points) on 16 vCPUs (AMD EPYC), summing to 13 min.", "Our DFT code, r²SCAN single point, 2 runs (10 atoms): 6 s (72 k-points) and 7 s (200 k-points) on 4 vCPUs (AMD EPYC).", "Together these used 11 vCPU-hours.", "Its runs, timed or not, include those on the perfect crystal, but not any shared ones behind its element's energy."]}}